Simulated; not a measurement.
{"series": "W on In's site in different crystals", "what_changes": "the host, in order of its band gap", "about": "These values are gathered from the members' own records, and the series may have further members that aren't given here. A pair of members is compared in the methods that have both. The methods disagree on it if two put it in opposite orders, each by more than any stated margin, and it's otherwise too close to tell if one is within that margin. Signs are counted likewise. A percentage is null where the mean size is within the margin. Agreement between methods doesn't show that they're right.", "quantities": [{"quantity": "the donor level, at which it stops being positive, in eV below the conduction-band bottom", "methods_and_checks": ["Each member is one guest atom in a supercell at one k-point, corrected for the cell's size, and usually by a larger cell in r²SCAN, which in narrow gaps has four. With VASP its structures were searched for in PBEsol and relaxed in r²SCAN, with rVV10 where that is named. The hybrids HSE06 and DD-RSH-CAM, in our DFT code, start mainly from those and from each other's, and r²SCAN's levels are set against HSE06's band edges, so the three aren't independent. Spin–orbit coupling is left out. Where an element has several sites, members may be on different ones. A value that isn't settled is left out, and the members' own records have further doubts. On 104 measured levels r²SCAN was 14% of the gap off on average, which passed our mark. It missed on 3d metals on a site and in Ge. On 105 measured levels HSE06 was 13% of the gap off on average, which passed our mark. It missed on 3d metals on a site, on interstitials and in Ge. On 98 measured levels DD-RSH-CAM was 16% of the gap off on average, which passed our mark. It missed on 3d metals on a site, on interstitials, in Ge, on single acceptors, on interstitial hydrogen and on 3d metals. The tests of the method as it's run here weren't blind: the calculation, and our rules for which values count, were refined after results on those cases had been seen, though nothing was fitted to them. In earlier blind tests against measurement, all three passed our mark on hydrogen and missed it on single donors, and r²SCAN passed it on 3d metals and missed it on single acceptors. A level in the gap is never negative, so the tally of signs says nothing here."], "members": [{"member": "InN (P6_3mc)", "note": "A hydrogen-like model gives it in each method.", "r²SCAN": 0.01, "HSE06": 0.0, "DD-RSH-CAM": 0.0}, {"member": "In3AlAs4 (P-43m)", "note": "It isn't settled in r²SCAN+rVV10 and HSE06.", "DD-RSH-CAM": 0.09}, {"member": "InP (F-43m)", "r²SCAN+rVV10": 0.27, "HSE06": 0.26, "DD-RSH-CAM": 0.22}, {"member": "In2O3 (Ia-3)", "note": "None is counted, though there may be one, in r²SCAN. It isn't settled in HSE06 and DD-RSH-CAM."}, {"member": "InAl3As4 (P-43m)", "r²SCAN": 0.77, "HSE06": 0.91, "DD-RSH-CAM": 0.98}, {"member": "InAlP2 (P-4m2)", "r²SCAN": 0.86, "HSE06": 0.94, "DD-RSH-CAM": 1.0}, {"member": "InAl3P4 (P-43m)", "r²SCAN": 0.77, "HSE06": 0.85, "DD-RSH-CAM": 0.93}, {"member": "InAl7N8 (Cm)", "r²SCAN": 0.68, "HSE06": 0.75, "DD-RSH-CAM": 0.9}], "agreement": {"margin": 0.05, "all methods": {"on_each_member's_sign": {"agree": 5, "disagree": 0, "too_close_to_tell": 1}, "on_each_pair's_order": {"agree": 12, "disagree": 0, "too_close_to_tell": 3}}, "HSE06 against DD-RSH-CAM": {"on_each_member's_sign": {"agree": 5, "disagree": 0, "too_close_to_tell": 1}, "on_each_pair's_order": {"agree": 12, "disagree": 0, "too_close_to_tell": 3}, "mean_difference": -0.0533, "mean_absolute_difference_as_percent_of_the_mean_size": 9.9, "mean_absolute_difference_in_changes_between_members_as_percent_of_their_mean_size": 16.4}, "r²SCAN against DD-RSH-CAM": {"on_each_member's_sign": {"agree": 4, "disagree": 0, "too_close_to_tell": 1}, "on_each_pair's_order": {"agree": 7, "disagree": 0, "too_close_to_tell": 3}, "mean_difference": -0.144, "mean_absolute_difference_as_percent_of_the_mean_size": 19.4, "mean_absolute_difference_in_changes_between_members_as_percent_of_their_mean_size": 25.5}}}, {"quantity": "the acceptor level, at which it turns negative, in eV above the valence-band top", "methods_and_checks": ["Each member is one guest atom in a supercell at one k-point, corrected for the cell's size, and usually by a larger cell in r²SCAN, which in narrow gaps has four. With VASP its structures were searched for in PBEsol and relaxed in r²SCAN, with rVV10 where that is named. The hybrids HSE06 and DD-RSH-CAM, in our DFT code, start mainly from those and from each other's, and r²SCAN's levels are set against HSE06's band edges, so the three aren't independent. Spin–orbit coupling is left out. Where an element has several sites, members may be on different ones. A value that isn't settled is left out, and the members' own records have further doubts. On 104 measured levels r²SCAN was 14% of the gap off on average, which passed our mark. It missed on 3d metals on a site and in Ge. On 105 measured levels HSE06 was 13% of the gap off on average, which passed our mark. It missed on 3d metals on a site, on interstitials and in Ge. On 98 measured levels DD-RSH-CAM was 16% of the gap off on average, which passed our mark. It missed on 3d metals on a site, on interstitials, in Ge, on single acceptors, on interstitial hydrogen and on 3d metals. The tests of the method as it's run here weren't blind: the calculation, and our rules for which values count, were refined after results on those cases had been seen, though nothing was fitted to them. In earlier blind tests against measurement, all three passed our mark on hydrogen and missed it on single donors, and r²SCAN passed it on 3d metals and missed it on single acceptors. A level in the gap is never negative, so the tally of signs says nothing here."], "members": [{"member": "InN (P6_3mc)", "note": "None is counted, though there may be one, in each method."}, {"member": "InSb (F-43m)", "note": "None is counted, though there may be one, in each method."}, {"member": "InAs (F-43m)", "note": "None is counted, though there may be one, in each method."}, {"member": "In3AlAs4 (P-43m)", "note": "None was found in DD-RSH-CAM. None is counted, though there may be one, in r²SCAN+rVV10 and HSE06."}, {"member": "InP (F-43m)", "note": "None was found in each method."}, {"member": "In2O3 (Ia-3)", "note": "None is counted, though there may be one, in r²SCAN. It isn't settled in HSE06 and DD-RSH-CAM."}, {"member": "ZnInGaO4 (R3m)", "note": "None is counted, though there may be one, in each method."}, {"member": "InAl3As4 (P-43m)", "r²SCAN": 1.91, "HSE06": 1.8, "DD-RSH-CAM": 1.85}, {"member": "InAlP2 (P-4m2)", "r²SCAN": 1.88, "HSE06": 1.92, "DD-RSH-CAM": 2.04}, {"member": "InAl3P4 (P-43m)", "r²SCAN": 2.16, "HSE06": 2.13, "DD-RSH-CAM": 2.22}, {"member": "InAl7N8 (Cm)", "r²SCAN": 4.47, "HSE06": 4.42, "DD-RSH-CAM": 4.94}], "agreement": {"margin": 0.05, "all methods": {"on_each_member's_sign": {"agree": 4, "disagree": 0}, "on_each_pair's_order": {"agree": 5, "disagree": 0, "too_close_to_tell": 1}}, "HSE06 against r²SCAN": {"on_each_member's_sign": {"agree": 4, "disagree": 0}, "on_each_pair's_order": {"agree": 5, "disagree": 0, "too_close_to_tell": 1}, "mean_difference": -0.0375, "mean_absolute_difference_as_percent_of_the_mean_size": 2.2, "mean_absolute_difference_in_changes_between_members_as_percent_of_their_mean_size": 5.9}, "DD-RSH-CAM against r²SCAN": {"on_each_member's_sign": {"agree": 4, "disagree": 0}, "on_each_pair's_order": {"agree": 5, "disagree": 0, "too_close_to_tell": 1}, "mean_difference": 0.158, "mean_absolute_difference_as_percent_of_the_mean_size": 7.2, "mean_absolute_difference_in_changes_between_members_as_percent_of_their_mean_size": 21.1}}}, {"quantity": "formation energy from the elements at 0 K, with the Fermi level in mid-gap, in eV", "methods_and_checks": ["The guest comes from its element at 0 K, and any atom that it replaces returns to its own, so no compound limits their chemical potentials. The Fermi level is in the middle of HSE06's gap, and each method has its own lowest charge there. The elements have r²SCAN's structures and magnetic orders in each method, but for weak moments and moves worth under 0.05 eV, and any change that r²SCAN found in a larger supercell is added in each. Unless it's noted otherwise, the r²SCAN and rev-vdW-DF2 values are VASP's, shifted by our DFT code's difference from it on single points in r²SCAN. The HSE06 value comes from the same code and supercells as its levels, with no dispersion forces. The rev-vdW-DF2 value comes from single points in VASP on r²SCAN's structures and spins, at each charge within 0.5 eV of the lowest in r²SCAN. HSE06's and rev-vdW-DF2's formation energies haven't been checked against measurements."], "members": [{"member": "InN (P6_3mc)", "note": "HSE06's value rests on elemental W, and a hybrid is poorly suited to a metal with partly filled d bands. The shift of VASP's values is 0.26 eV downwards.", "r²SCAN": -3.58, "HSE06": -3.39, "rev-vdW-DF2": -3.51}, {"member": "InSb (F-43m)", "r²SCAN+rVV10": 3.56, "rev-vdW-DF2": 3.43}, {"member": "InAs (F-43m)", "r²SCAN+rVV10": 2.72, "rev-vdW-DF2": 2.56}, {"member": "In3AlAs4 (P-43m)", "r²SCAN+rVV10": 2.97, "rev-vdW-DF2": 2.86}, {"member": "InP (F-43m)", "note": "HSE06's value rests on elemental W, and a hybrid is poorly suited to a metal with partly filled d bands.", "r²SCAN+rVV10": 2.36, "HSE06": 2.4, "rev-vdW-DF2": 2.25}, {"member": "In2O3 (Ia-3)", "note": "HSE06's value rests on elemental W, and a hybrid is poorly suited to a metal with partly filled d bands. The shift of VASP's values is 0.35 eV downwards.", "r²SCAN": -3.98, "HSE06": -3.91, "rev-vdW-DF2": -4.19}, {"member": "ZnInGaO4 (R3m)", "note": "HSE06's value rests on elemental W, and a hybrid is poorly suited to a metal with partly filled d bands. The shift of VASP's values is 0.43 eV downwards.", "r²SCAN": -2.0, "HSE06": -2.04, "rev-vdW-DF2": -2.35}, {"member": "InAl3As4 (P-43m)", "note": "HSE06's value rests on elemental W, and a hybrid is poorly suited to a metal with partly filled d bands.", "r²SCAN": 3.44, "HSE06": 3.53, "rev-vdW-DF2": 3.47}, {"member": "InAlP2 (P-4m2)", "note": "HSE06's value rests on elemental W, and a hybrid is poorly suited to a metal with partly filled d bands.", "r²SCAN": 2.74, "HSE06": 2.88, "rev-vdW-DF2": 2.75}, {"member": "InAl3P4 (P-43m)", "note": "HSE06's value rests on elemental W, and a hybrid is poorly suited to a metal with partly filled d bands.", "r²SCAN": 2.7, "HSE06": 2.83, "rev-vdW-DF2": 2.77}, {"member": "InAl7N8 (Cm)", "note": "HSE06's value rests on elemental W, and a hybrid is poorly suited to a metal with partly filled d bands.", "r²SCAN": 0.97, "HSE06": 1.08, "rev-vdW-DF2": 0.97}], "agreement": {"margin": 0.1, "all methods": {"on_each_member's_sign": {"agree": 11, "disagree": 0}, "on_each_pair's_order": {"agree": 33, "disagree": 0, "too_close_to_tell": 1}}, "HSE06 against rev-vdW-DF2": {"on_each_member's_sign": {"agree": 8, "disagree": 0}, "on_each_pair's_order": {"agree": 27, "disagree": 0, "too_close_to_tell": 1}, "mean_difference": 0.152, "mean_absolute_difference_as_percent_of_the_mean_size": 5.5, "mean_absolute_difference_in_changes_between_members_as_percent_of_their_mean_size": 2.9}, "r²SCAN against rev-vdW-DF2": {"on_each_member's_sign": {"agree": 7, "disagree": 0}, "on_each_pair's_order": {"agree": 20, "disagree": 0, "too_close_to_tell": 1}, "mean_difference": 0.0543, "mean_absolute_difference_as_percent_of_the_mean_size": 3.7, "mean_absolute_difference_in_changes_between_members_as_percent_of_their_mean_size": 4.6}, "r²SCAN+rVV10 against rev-vdW-DF2": {"on_each_member's_sign": {"agree": 4, "disagree": 0}, "on_each_pair's_order": {"agree": 6, "disagree": 0}, "mean_difference": 0.128, "mean_absolute_difference_as_percent_of_the_mean_size": 4.6, "mean_absolute_difference_in_changes_between_members_as_percent_of_their_mean_size": 4.4}}}]}